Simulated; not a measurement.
{"formula": "Ti4Ir5Cu", "space_group": "P4/mmm", "property": "Mössbauer parameters", "of": {"nucleus": "193Ir"}, "method": {"name": "r²SCAN", "program": "dft", "known_error": "These runs use's own PAW data, which differ from the ground state's."}, "notes": ["Spin–orbit coupling is left out, which can move the gradients at and beside Ir. In our tests it moved some heavy elements' by next to nothing, and Bi's in Bi₂Se₃ by over half."], "structure": {"cell": {"a": 3.156, "c": 14.557}, "sites": [["Ti", "2g", 0, 0, 0.1029], ["Ti", "2g", 0, 0, 0.314], ["Ir", "1c", 0.5, 0.5, 0], ["Ir", "2h", 0.5, 0.5, 0.2031], ["Ir", "2h", 0.5, 0.5, 0.4031], ["Cu", "1b", 0, 0, 0.5]], "relaxed_in": "r²SCAN", "starting_structure": "a calculated one from the Alexandria database"}, "values": {"sites": {"Ir1": {"isomer_shift_mm_per_s": 1.37, "quadrupole_splitting_mm_per_s": -1.94, "Vzz_1e21_V_per_m2": -12.6, "asymmetry": 0, "Vzz_axis": "along c (towards a neighbouring Ir)"}, "Ir2": {"isomer_shift_mm_per_s": 1.22, "quadrupole_splitting_mm_per_s": -2.22, "Vzz_1e21_V_per_m2": -14.4, "asymmetry": 0, "Vzz_axis": "along c (towards a neighbouring Ir)"}, "Ir3": {"isomer_shift_mm_per_s": 0.62, "quadrupole_splitting_mm_per_s": -3.09, "Vzz_1e21_V_per_m2": -20.1, "asymmetry": 0, "Vzz_axis": "along c (towards a neighbouring Ir)"}}, "mean_isomer_shift_mm_per_s": 1.01}, "ground_state": {"method": "r²SCAN", "program": "dft", "energy_above_hull_meV_per_atom": 61, "magnetic_order": "none"}, "notes_on_the_results": {"notes": ["The parameters are for atoms at rest. Velocities are for the γ ray of 73 keV. The splitting has the sign of eQVzz, for the ground level's tabulated quadrupole moment Q of +751 mb (Stone, IAEA, INDC(NDS)-0833, 2021). A site's number counts its element's sites in the structure's order.", "By Löwdin's projections in the DFT code, Ir1's d orbitals hold 8.02 electrons, and dxy + dx²−y² − (dxz + dyz)/2 − dz² is +0.07, with z along the axis of Vzz; Ir2's d orbitals hold 8.02 electrons, and dxy + dx²−y² − (dxz + dyz)/2 − dz² is +0.07, with z along the axis of Vzz; Ir3's d orbitals hold 8.08 electrons, and dxy + dx²−y² − (dxz + dyz)/2 − dz² is +0.01, with z along the axis of Vzz. These counts move charge from anions to cations, so they compare only between sites with like neighbours, and to about 0.03 electron. A positive imbalance makes Vzz more positive, but uneven p orbitals, which aren't counted, often outweigh it.", "The isomer shift is against Ir metal, from the density at the nucleus by a straight line that is fitted to the measured shifts of 7 sites. So few sites make the known error itself unsure, and five of them are complex ions, which we calculated in salts of our own choice."]}, "run_times": {"this_property": ["r²SCAN single point with electric field gradients (10 atoms, 2,592 k-points): 2.7 min on 4 vCPUs (Intel Xeon).", "r²SCAN single point with electric field gradients on a coarser k-mesh as a check (10 atoms, 1,176 k-points): 68 s on 4 vCPUs (Intel Xeon).", "r²SCAN single point (10 atoms, 676 k-points): 34 s on 4 vCPUs (AMD EPYC).", "Together these used 18 vCPU-minutes."]}}